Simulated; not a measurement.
{"formula": "Mg2GaSbO6", "space_group": "R3", "property": "elastic stiffness", "method": {"name": "r²SCAN, from the stresses under strains of about 1% with the atoms relaxed, at 0 K", "program": "dft", "known_error": "In our tests of r²SCAN on semiconductors and insulators without moments, the bulk modulus was typically 6% from the measured one (167 crystals), and the shear modulus 4%, mostly too high (57)."}, "notes": ["The constants are the independent ones, in Voigt's notation, with x along a and y in the plane of a and b.", "The first three moduli are a polycrystal's, as Hill's means of Reuss's and Voigt's bounds, and they give the sound speeds and the Debye temperature. The hydrostatic bulk modulus is a single crystal's, in the limit of zero pressure. The minimum conductivity is Cahill's estimate of what vibrations alone would carry in the same solid fully disordered, at high temperature, and isn't the crystal's.", "An elastically stable crystal can still have unstable vibrations.", "The values leave out spin–orbit coupling.", "The remaining notes are on the crystal's structure and ground state.", "The gap in r²SCAN is typically 20 to 30% too narrow, by our tests."], "values": {"bulk_modulus_GPa": 184, "shear_modulus_GPa": 96.8, "young_modulus_GPa": 247, "poisson_ratio": 0.28, "elastically_stable": true, "elastic_constants_GPa": {"C11": 330, "C12": 129, "C13": 107, "C33": 312, "C44": 91.6, "C14": 14.2, "C15": 11.9}, "density_g_per_cm3": 5.38, "hydrostatic_bulk_modulus_GPa": 184, "bulk_modulus_bounds_GPa": [184, 184], "shear_modulus_bounds_GPa": [95.1, 98.6], "universal_anisotropy_index": 0.19, "bulk_over_shear_modulus": 1.9, "young_moduli_along_x_y_z_GPa": [257, 257, 262], "linear_compressibilities_along_x_y_z_per_TPa": [1.7, 1.7, 2.04], "longitudinal_sound_speed_km_per_s": 7.63, "transverse_sound_speed_km_per_s": 4.24, "mean_sound_speed_km_per_s": 4.72, "debye_temperature_K": 645, "minimum_lattice_thermal_conductivity_W_per_m_K": 1.9}, "structure": {"cell": {"a": 5.124, "c": 13.675}, "sites": [["Mg", "3a", 0, 0, 0], ["Mg", "3a", 0, 0, 0.497], ["Ga", "3a", 0, 0, 0.2114], ["Sb", "3a", 0, 0, 0.7055], ["O", "9b", 0.0425, 0.6858, 0.2749], ["O", "9b", 0.0426, 0.3545, 0.7745]], "relaxed_in": "r²SCAN", "starting_structure": "a calculated one, made by putting other elements into a structure from the Materials Project or the Crystallography Open Database and relaxing it with the learned potential PET-OMat"}, "ground_state": {"method": "r²SCAN", "program": "dft", "energy_above_hull_meV_per_atom": 28, "magnetic_order": "none"}, "run_times": {"this_property": ["r²SCAN relaxation in a fixed cell for the elastic constants, 4 runs (10 atoms, 6×6×6 k-mesh): from 36 s to 67 s (both of those: 5 steps) on 4 vCPUs, summing to 3.2 min."]}}